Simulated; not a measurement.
{"formula": "BaMgCoF6", "space_group": "C2/c", "property": "effective masses", "method": {"name": "r²SCAN+U without spin–orbit coupling or phonons, as the bare bands' conductivity masses, averaged over each edge's carriers at 300 K", "program": "The DFT code and BoltzTraP2 26.3.1"}, "notes": ["A carrier's mass is the harmonic mean over directions.", "The distance to the next band is the least at one k-point, among the states within 0.1 eV of the edge.", "A density-of-states mass is that of one band with both spins which would hold as many carriers.", "The moments are held in their order, which a real crystal may have lost at 300 K. Another order, even of nearly the same energy, can halve or double a heavy mass.", "Values are capped at 50 mₑ. A heavier mass is only rough, and the interpolation's noise can make it far too light.", "These masses can depend strongly on the U, and with the same U two codes differed by a quarter in one of our tests. Real carriers in such a crystal may hop as small polarons, which are left out.", "Coordinates of k are in the reciprocal axes of the conventional cell.", "The remaining notes are on the crystal's structure and ground state.", "The crystal's structure is within 0.1 Å of space group P-31c.", "In our tests on five chlorides and bromides, the gap in r²SCAN with a U was up to 1.5 eV too narrow. We have tested no fluoride, whose gap may be several eV too narrow.", "r²SCAN+U can choose the wrong magnetic order, or give one to a crystal that really has none.", "With a U, an order of the d orbitals can distort a crystal far more than it really does."], "caution": "Some of these results are doubtful; see the notes after them.", "structure": {"cell": {"a": 5.33, "b": 9.277, "c": 11.127, "beta": 90.07}, "sites": [["Ba", "4a", 0, 0, 0], ["Mg", "4e", 0, 0.3344, 0.25], ["Co", "4e", 0, 0.667, 0.25], ["F", "8f", 0.1167, 0.4964, 0.3524], ["F", "8f", 0.1815, 0.1906, 0.3508], ["F", "8f", 0.1936, 0.1864, 0.8503]], "relaxed_in": "r²SCAN+U (U = 2.3 eV on Co)", "starting_structure": "a calculated one from the Alexandria database"}, "values": {"electron_mass_mₑ": "over 50", "electron_masses_by_direction_mₑ": {"along a": "over 50", "along c": "over 50", "along b": "over 50"}, "electron_density_of_states_mass_mₑ": 28, "effective_density_of_conduction_states_at_300_K_per_cm3": 3.8e+21, "conduction_bottom_at": "zone-boundary point k = (0.5, 0.5, 0)", "distance_to_the_next_conduction_band_of_its_spin_eV": 0.0, "distance_to_the_conduction_bottom_of_the_other_spin_eV": 0.73, "hole_mass_mₑ": "over 50", "hole_masses_by_direction_mₑ": {"along b": "over 50", "at 16° from [10−1]": "over 50", "at 23° from [101]": "over 50"}, "hole_density_of_states_mass_mₑ": 19, "effective_density_of_valence_states_at_300_K_per_cm3": 2.1e+21, "valence_top_at": "Γ", "distance_to_the_next_valence_band_of_its_spin_eV": 0.0, "distance_to_the_valence_top_of_the_other_spin_eV": 0.87}, "ground_state": {"method": "r²SCAN+U", "program": "dft", "energy_above_hull_meV_per_atom": 30, "magnetic_order": "ferromagnetic", "kind_of_order_is_decided_in_this_method": false}, "notes_on_the_results": {"notes": ["Electrons, whose edge lies at the zone-boundary point k = (0.5, 0.5, 0): 150 mₑ along a, 760 along c and 1100 along b, with a harmonic mean of 340. Their density-of-states mass, that of one band with both spins which would hold as many carriers as all their valleys do, is 28.2 mₑ. At the edge's own wavevector, the next band of its spin lies 0.02 eV higher. Among the states within 0.1 eV of the edge, that vertical distance falls to zero. The other spin's edge lies about 0.73 eV higher.", "Holes, whose edge lies at Γ: 85 mₑ along b, 87 at 16° from [10−1] and 280 at 23° from [101], with a harmonic mean of 110. Their density-of-states mass, that of one band with both spins which would hold as many carriers as all their valleys do, is 19.2 mₑ. At the edge's own wavevector, the next band of its spin lies 0.05 eV lower. Among the states within 0.1 eV of the edge, that vertical distance falls to zero. The other spin's edge lies about 0.87 eV lower.", "A check of the slopes at some points suggests that the interpolation makes the holes about 9% too heavy.", "The remaining notes are on the crystal's structure and ground state.", "The crystal's relaxation began in space group P-31c with 18 atoms in the primitive cell, and didn't keep that symmetry.", "The magnetic order is undecided, since the lowest states are too close to rank with confidence."], "on_the_method": {"known_error": "We have no test on magnets or on bands as narrow as its electrons' and holes', whose masses depend strongly on the functional and the U, and whose real carriers often hop as small polarons."}}, "run_times": {"this_property": ["r²SCAN+U single point with band energies, 4 runs (18 atoms, 147 k-points, spin-polarised): from 26 s (bands at 40 k-points) to 75 s (bands at 320 k-points) on 16 vCPUs (AMD EPYC), summing to 3.2 min.", "BoltzTraP2, band interpolation and Boltzmann transport (18 atoms, 6 bands, 70 irreducible k-points): 4 s on 4 vCPUs (AMD EPYC).", "Together these used 51 vCPU-minutes."]}}